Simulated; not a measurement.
{"formula": "LiNiPa2S5", "space_group": "Cmc2_1", "property": "band gap", "method": {"name": "HSE06, without phonons or spin–orbit coupling", "program": "dft", "known_error": "We have no test on such magnets, and in our tests on four magnetic dioxides of actinides HSE06 missed the measured gap by 0.3 eV on average."}, "notes": ["The least direct gap is taken within one spin.", "HSE06's band edges were sought on its k-mesh, at points where the ground state's bands lie at or near their edges, and where its own levels pointed to a narrower gap. So a place that symmetry doesn't fix is usually taken from those bands, and is only rough.", "HSE06 can open a false gap in a magnetic chalcogenide, pnictide or intermetallic compound of V, Cr, Fe, Co or Ni that is really a metal, or make a real gap far too wide: in one of our tests three times the measured one.", "HSE06 with spin–orbit coupling isn't set up here for magnets.", "Spin–orbit coupling, which is left out, splits a partly filled f shell, and may change this gap markedly.", "Coordinates of k are in the reciprocal axes of the conventional cell.", "The remaining notes are on the crystal's structure and ground state.", "Few compounds of Pa have been made, so a missing competing phase is likelier than usual.", "A partly filled 5f shell has several states in r²SCAN, and a calculation can end in one that is up to 0.1 eV per atom above the lowest, with another gap and another ranking of the magnetic orders.", "r²SCAN puts the filled 5f levels of protactinium too high and the empty ones too low, which can close a gap, and then makes its magnetic order unreliable.", "r²SCAN can give a metal moments that are too large, or that the real one lacks, and can choose the wrong order."], "caution": "Some of these results are doubtful; see the notes after them.", "values": {"band_gap_eV": 0.42, "gap_type": "between opposite spins", "valence_top_at": "near k = (0, 0.33, 0)", "conduction_bottom_at": "Γ", "least_direct_gap_eV": 0.58, "least_direct_gap_at": "zone-boundary point k = (0, 1, 0)", "band_gap_with_spin_orbit_eV": null, "sizes_of_the_largest_moments_within_atomic_spheres_μB": {"Ni": 0.86, "Pa": 0.85}}, "structure": {"cell": {"a": 3.729, "b": 15.636, "c": 11.361}, "sites": [["Li", "4a", 0, 0.1712, 0], ["Ni", "4a", 0, 0.4534, 0.3803], ["Pa", "4a", 0, 0.1202, 0.3146], ["Pa", "4a", 0, 0.1233, 0.6686], ["S", "4a", 0, 0.0085, 0.9739], ["S", "4a", 0, 0.3044, 0.6595], ["S", "4a", 0, 0.3153, 0.328], ["S", "4a", 0, 0.3325, 0.9911], ["S", "4a", 0, 0.4944, 0.7064]], "relaxed_in": "r²SCAN", "starting_structure": "a calculated one from the Alexandria database"}, "ground_state": {"method": "r²SCAN", "program": "dft", "energy_above_hull_meV_per_atom": 42, "band_gap_eV": 0.0, "band_gap_with_spin_orbit_eV": 0.0, "magnetic_order": "ferromagnetic"}, "notes_on_the_results": {"notes": ["The valence top is in the majority spin, and the conduction bottom in the other.", "At their nearest, the two edges' k-points lie 0.13 Å⁻¹ apart.", "HSE06's state is the lower of two that were found with the d or f orbitals filled differently, by 7 meV per atom.", "HSE06's run for the gap ends with other moments than the ground state's: the moment on one Ni goes from 0.13 to 0.86 μB and some moments are opposed to the others.", "The remaining notes are on the crystal's structure and ground state.", "The ground state's moments on protactinium are the spins alone, without the orbital moments that spin–orbit coupling brings. The real moments on protactinium, and their order, may be quite different, or they may vanish.", "In its magnetic order, a distortion shifts atoms by up to 0.03 Å, which is averaged out in the structure that is given.", "Spin–orbit coupling takes the ground state's density of states at the Fermi level from 0.47 to 0.61 per eV per atom."]}, "run_times": {"this_property": ["HSE06 single point with band energies (18 atoms, 60 k-points, bands at 8 k-points, spin-polarised): 3.5 h on 16 vCPUs (Intel Xeon).", "HSE06 single point with band energies, 2 runs (18 atoms, 60 k-points, spin-polarised): 56 min (bands at 8 k-points) and 57 min (bands at 7 k-points) on 32 vCPUs (Intel Xeon).", "PBEsol+U single point, 2 runs (18 atoms, 10 k-points, spin-polarised): 84 s each on 4 vCPUs (Intel Xeon).", "PBEsol+U search for the lowest filling of the orbitals (18 atoms, 10 k-points, spin-polarised, light settings): 7.9 min on 4 vCPUs (Intel Xeon).", "Together these used 117 vCPU-hours."]}}